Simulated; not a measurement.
{"formula": "La4Co2Ni5", "space_group": "P2/m", "property": "relaxed structure and formation energy", "method": {"name": "r²SCAN", "program": "dft", "known_error": "On magnetic metals in our tests, it missed measured formation enthalpies by 0.08 eV per atom and volumes by 2% on average. Its competing phases and elements may have used any of our builds. Put on one zero, their energies agreed within 0.13 meV per atom in nine of ten, but about one magnetic run in fifty ended in another state."}, "notes": ["A learned potential took the relaxation's first steps, and DFT finished it. No distortion of lower symmetry was looked for, except any that an order of spins or orbitals brings, so the crystal may be unstable against one.", "The hull is built from a list of measured and predicted phases of these elements, in the same method. Most of those were relaxed by a learned potential and then loosely by DFT, which in a few left the potential's cell as it was.", "In our tests the cohesive energies of 22 transition metals missed by 0.4 eV per atom on average, and a compound carries its elements' errors in proportion.", "The states at the Fermi level are averaged over about 0.1 eV.", "A label such as La1 counts that element's sites, in the structure's order.", "The formation energy is relative to double hcp La, ferromagnetic fcc Co (lower in r²SCAN than its usual form) and ferromagnetic fcc Ni.", "Our list of phases has no other structure of this formula, so none was compared.", "r²SCAN puts the magnetic metals Cr, Fe and Co too low in energy beside many of their compounds, so one that has been made can seem unstable, most of all where that element is among its competing phases. In our tests, the formation energies of CoSb, Co₂P, Zr₂Co, HfCo₂, FeGe, FeSi and Cr₃Si lay about 0.1 to 0.2 eV per atom above measured ones, but those of Pt's alloys with Cr or Fe (CrPt₃, FePt, FePt₃ and Fe₃Pt) lay about as far below.", "r²SCAN can give a metal moments that are too large, or that the real one lacks, and can choose the wrong order."], "values": {"formation_energy_eV_per_atom": -0.109, "energy_above_hull_meV_per_atom": 110, "cohesive_energy_eV_per_atom": 4.51, "band_gap_eV": 0.0, "states_at_fermi_level_per_eV_per_atom": 0.54, "unenhanced_sommerfeld_coefficient_mJ_per_K2_per_mol_of_atoms": 1.28, "density_g_per_cm3": 7.62, "volume_Å3_per_atom": 19.15, "magnetic_order": "antiferromagnetic", "kind_of_order_is_decided_in_this_method": true, "net_moment_μB_per_formula_unit": 0.0, "dimensions_of_bonding": 3, "is_polar": false, "nearest_neighbours_Å": {"Co–Co": 2.21, "Co–Ni": 2.43, "Ni–Ni": 2.46, "La–Ni": 2.81}, "neighbours": {"La1": "6 Ni (4 at 2.85 and 2 at 3.33 Å), 4 Co (2 at 3.04 and 2 at 3.08 Å) and 6 La at 3.53 to 3.94 Å", "La2": "8 Ni (6 at 2.81 to 2.96 and 2 at 3.35 Å), 2 Co at 3.04 Å and 6 La at 3.64 to 3.94 Å", "Co": "1 Co at 2.21 Å, 2 Ni at 2.43 and 2.46 Å and 6 La (4 at 3.04 and 2 at 3.08 Å)", "Ni1": "4 Ni (2 at 2.46 and 2 at 2.50 Å) and 4 La at 2.81 Å", "Ni2": "1 Co at 2.43 Å, 3 Ni (1 at 2.46, 1 at 2.80 and 1 at 2.98 Å) and 6 La (2 at 2.85, 2 at 2.96 and 2 at 3.33 Å)", "Ni3": "1 Co at 2.46 Å, 3 Ni (1 at 2.50, 1 at 2.80 and 1 at 3.07 Å) and 6 La (2 at 2.85, 2 at 2.94 and 2 at 3.35 Å)"}, "lowest_mixture_of_other_formulas": [{"formula": "LaNi", "space_group": "Cmcm", "share_of_atoms": 0.586, "formation_energy_eV_per_atom": -0.264, "structure_is_from": "the Materials Project"}, {"formula": "La7Ni16", "space_group": "I-42m", "share_of_atoms": 0.232, "formation_energy_eV_per_atom": -0.278, "structure_is_from": "the Materials Project"}, {"formula": "Co", "share_of_atoms": 0.182}], "energy_above_that_mixture_meV_per_atom": 110}, "structure": {"cell": {"a": 6.545, "b": 4.135, "c": 7.789, "beta": 91.78}, "sites": [["La", "2m", 0.2366, 0, 0.6151], ["La", "2m", 0.262, 0, 0.1145], ["Co", "2n", 0.4147, 0.5, 0.3752], ["Ni", "1b", 0, 0.5, 0], ["Ni", "2n", 0.0489, 0.5, 0.3145], ["Ni", "2n", 0.3358, 0.5, 0.8546]], "relaxed_in": "r²SCAN", "before_relaxation": {"source": "a calculated one from the Alexandria database", "space_group": "P2/m", "cell": {"a": 6.569, "b": 4.175, "c": 7.661, "beta": 92.31}, "sites": [["La", "2m", 0.2459, 0, 0.6165], ["La", "2m", 0.2595, 0, 0.1221], ["Co", "2n", 0.4089, 0.5, 0.3717], ["Ni", "1b", 0, 0.5, 0], ["Ni", "2n", 0.0394, 0.5, 0.3266], ["Ni", "2n", 0.3504, 0.5, 0.8676]]}}, "run_times": {"relaxation_and_ground_state": ["The learned potential PET-OMat, first guess at the structure, which DFT may not use (11 atoms): 11 s on 4 vCPUs (AMD EPYC).", "r²SCAN single point, 2 runs (11 atoms): 27 s (48 k-points, spin-polarised) and 39 s (144 k-points, light settings) on 4 vCPUs (Intel Xeon).", "r²SCAN single point, 23 runs (spin-polarised): from 12 s (11 atoms, 168 k-points, light settings) to 1.7 min (22 atoms, 96 k-points, light settings) on 16 vCPUs (Intel Xeon), summing to 18 min.", "r²SCAN relaxation, 2 runs (spin-polarised): 41 s (11 atoms, 180 k-points, 8 steps) and 90 s (22 atoms, 90 k-points, 4 steps) on 16 vCPUs (Intel Xeon).", "r²SCAN single point with band energies (22 atoms, 216 k-points, bands at 168 k-points, spin-polarised): 3.2 min on 16 vCPUs (Intel Xeon).", "Together these used 6.2 vCPU-hours."]}}